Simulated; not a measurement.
{"property": "formation energy and charge levels of a defect in a 2D semiconductor or insulator", "host": "monolayer ZrS₂ (1T)", "formula": "ZrS2", "defect": "S on a site of Zr", "symbol": "S_Zr", "series": ["Atoms on a site of Zr, in monolayer ZrS₂, with what is put in changing", "Monolayers with S on the site of a cation, with the host changing"], "method": "Plane-wave PAW DFT in our DFT code, on a free-standing monolayer that repeats only in its plane, with no symmetry and no vibrations. r²SCAN+rVV10 made 95 rough relaxations in a cell of 36 sites at one k-point, from different sites, remade bonds, random moves and net spins, and from the lowest neutral shapes among 120 relaxations in the learned potential PET-MAD and in another. r²SCAN+rVV10 relaxed the lowest few at each charge in the main cell of 108 sites at Γ, and HSE06, which has no dispersion here, relaxed the lowest few of those, and each charge's shape at the next. r²SCAN+rVV10 also tried HSE06's lowest. rev-vdW-DF2 relaxed only r²SCAN+rVV10's lowest, or failing that HSE06's. Each of these three functionals has its own lattice, which is held. Forces were brought under 0.025 eV/Å. The charges from −2 to +2 were tried. The screened hybrid is a single point on HSE06's structure. It is r²SCAN with a share of exact exchange that follows the sheet's calculated screening, from 9% at short range to 100% at long range. Spin–orbit coupling is only in the values that name it, which are single points with any moment along the normal. Each listed charge's lowest state in the main cell was tested by our DFT code's search for lower electronic states. A charged cell is corrected to a lone defect by our own form of the dielectric-slab correction (after Komsa and others, Phys. Rev. X 4, 031044), with r²SCAN+rVV10's static polarisabilities and the far atoms' potentials.", "lab_check_and_known_error": "This kind missed its lab check for levels, sites and ionisation energies, and passed it for the type of doping. The levels were measured by tunnelling in Mo and W dichalcogenides on substrates, while these sheets are free, and are themselves uncertain by 0.1 to 0.35 eV. With spin–orbit shifts added, HSE06's one-electron levels missed 21 measured depths by 0.30 eV on average (14% of the gap, against a mark of 10%), mostly by being shallower, and ordered 87% of clearly different pairs rightly. Its charge transition levels missed 12 by 0.29 eV (15%), the screened hybrid's by 0.27 (14%), and both ordered only 55% rightly. HSE06 had the measured type of doping in 24 of 26 cases, and the site, shape or spin in 10 of 14, some of them measured on thicker crystals, and two hosts' ionisation energies missed by 3% on average. Before doubtful measurements were set aside those were 25 of 29, 10 of 15 and, for three hosts, 6%. No formation energy was checked against a measurement. In r²SCAN+rVV10, and mostly in Mo and W dichalcogenides, a cell about twice as large moved formation energies and levels by 0.02 eV on average (under 1% of the mean energy or gap), though a shallow carrier's can move by 0.2. In that functional VASP repeated 49 formation energies to 0.02 eV on average (0.7% of their mean size), and 99 levels to under 0.01 eV (0.3% of the gap). In 59 cases from across this kind, a search with three times the starts found an HSE06 state that was over 0.1 eV lower (4% of a typical gap) at 10 of 195 charges, by up to 0.85 eV, though at none in a Mo or W dichalcogenide.", "definitions": "A defect counts as named while its guests stay near their sites and no other atom leaves its own by most of a bond. Other defects of the same atoms, such as swaps, weren't searched in full. Charge transition levels are thermodynamic, between the lowest shapes and spins found at each charge, and include the weakly screened energy of charging a sheet in vacuum. Of the band gaps, only the screened hybrid's and G₀W₀'s have that energy too, so a level just beyond another method's edge (a negative depth) can be inside a free sheet's gap. The screened hybrid's depths can be a few tenths of an eV too large, as its gap is mostly wider than G₀W₀'s and lacks spin–orbit coupling. A substrate or a dielectric would narrow the gap, and make donors and acceptors shallower. A carrier spreads over the cell if its mean weight on the outer half of the atoms is over 60% of that on all. A charge that is only such a carrier isn't counted, and a method that doesn't hold a charge has no value for its levels. A defect that is positive at mid-gap acts as a donor, and one that is negative as an acceptor, while a neutral one may still be a deep trap. There two charges are given where a level lies within 0.1 eV, and a neutral defect's spread carrier counts as given up. The screening length is 2π times the in-plane polarisability. One-electron levels are Kohn–Sham eigenvalues above that method's valence band, aligned by the far atoms with no charge correction. They're among the ten bands on either side of the last filled one, less those that spread over the cell. Without spin or spin–orbit coupling each holds two electrons. HSE06's solid reservoirs have r²SCAN+rVV10's cells, which are scaled to its own minimum unless they hold layers, chains or molecules. In a limit that is rich in one of the host's elements, the monolayer sets the other's, and no further compound is considered. A method in which the monolayer is unstable against its elements has no such limits. Heights count from the bent sheet, and nearest atoms are in Å from the defect's middle, with z along the normal. Moments are Hirshfeld's. A small v is a vacancy.", "notes": ["S_Zr(+2) fits the model of its charge poorly, so its correction is less sure.", "S_Zr(+1) is counted, in r²SCAN+rVV10 and the runs that start from it, with another shape. There: One S lies 0.29 Å along the normal and 0.52 Å sideways from a site of Zr, with 3 S at 2.10 Å. From it, that site's other neighbours are 3 S at 2.93 and 3.04 (×2) Å. The sheet bends by 0.3 Å across the cell."], "host_values": {"lattice_constants_Å": {"HSE06": [3.678], "r²SCAN+rVV10": [3.678], "rev-vdW-DF2": [3.664]}, "bonds_in_HSE06_Å": {"Zr–S": [2.56]}, "band_gap_eV": {"HSE06": 2.05, "screened hybrid": 2.86, "r²SCAN+rVV10": 1.54, "rev-vdW-DF2": 1.14, "r²SCAN+rVV10 with spin–orbit coupling": 1.49, "G₀W₀ from r²SCAN, on HSE06's structure": 2.77}, "valence_band_from_the_vacuum_eV": {"HSE06": -7.11, "screened hybrid": -7.51, "r²SCAN+rVV10": -6.8, "rev-vdW-DF2": -6.59, "r²SCAN+rVV10 with spin–orbit coupling": -6.76}, "static_screening_length_in_r²SCAN+rVV10_Å": 122.3, "carriers_trapped_by_the_perfect_sheet": {"about": "In the same cells and methods, the sheet with no defect was searched for a pair of holes or of electrons that traps itself, from joined atoms and broken bonds, and in HSE06 for a single carrier, from a few distortions. A positive depth means that they are lower trapped than in the band, and a negative one that the state is metastable. No barrier to trapping was calculated, and none of this was checked against a measurement.", "states": [{"carriers": "two holes", "structure_in_HSE06": "Of the host's atoms, these have drawn together: S–S from 3.68 to 2.08 Å. Of the host's atoms, these have drawn apart: S–Zr from 2.56 to 3.67 Å (×2). The sheet bends by 0.3 Å across the cell.", "transition": "(+2/0)", "above_the_valence_band_eV": {"HSE06": -0.04, "screened hybrid": 0.24, "r²SCAN+rVV10": -0.44}}]}, "formation_energy_eV_per_formula_unit": {"HSE06": -5.29, "r²SCAN+rVV10": -5.19, "rev-vdW-DF2": -4.7}}, "formation_energy_when_neutral_eV": {"from α-S and hcp Zr": {"HSE06": 7.02, "r²SCAN+rVV10": 6.95, "rev-vdW-DF2": 6.19}, "Zr-rich": {"HSE06": 9.66, "r²SCAN+rVV10": 9.55, "rev-vdW-DF2": 8.54}, "S-rich": {"HSE06": 1.72, "r²SCAN+rVV10": 1.76, "rev-vdW-DF2": 1.49}}, "charge_with_the_Fermi_level_at_mid_gap": {"HSE06": "0", "screened hybrid": "0", "r²SCAN+rVV10": "0", "rev-vdW-DF2": "0"}, "charges_stable_within_the_gap": {"HSE06": [2, 0, -2], "screened hybrid": [2, 0, -2]}, "charge_transition_levels": [{"transition": "(+2/+1)", "caution": "Some of these results are doubtful; see the notes after them.", "from_the_vacuum_eV": {"HSE06": -6.32, "screened hybrid": -6.51, "r²SCAN+rVV10": -6.5, "r²SCAN+rVV10 with spin–orbit coupling": -6.5}, "above_the_valence_band_eV": {"HSE06": 0.79, "screened hybrid": 0.99, "r²SCAN+rVV10": 0.3, "r²SCAN+rVV10 with spin–orbit coupling": 0.26}, "below_the_conduction_band_eV": {"HSE06": 1.27, "screened hybrid": 1.86, "r²SCAN+rVV10": 1.23, "r²SCAN+rVV10 with spin–orbit coupling": 1.23}, "notes_on_the_results": {"caution": ["At the charge +1, r²SCAN+rVV10 has another shape or spin than HSE06, and rev-vdW-DF2 starts from that. At the charge +1 the carrier is lower when spread over the cell in HSE06 and r²SCAN+rVV10, where a higher state that holds it is counted. In HSE06 the charge +1 is never the lowest (negative U)."]}}, {"transition": "(+1/0)", "caution": "Some of these results are doubtful; see the notes after them.", "from_the_vacuum_eV": {"HSE06": -7.33, "screened hybrid": -7.36, "r²SCAN+rVV10": -7.37, "r²SCAN+rVV10 with spin–orbit coupling": -7.37}, "above_the_valence_band_eV": {"HSE06": -0.22, "screened hybrid": 0.15, "r²SCAN+rVV10": -0.57, "r²SCAN+rVV10 with spin–orbit coupling": -0.61}, "below_the_conduction_band_eV": {"HSE06": 2.27, "screened hybrid": 2.71, "r²SCAN+rVV10": 2.1, "r²SCAN+rVV10 with spin–orbit coupling": 2.1}, "notes_on_the_results": {"caution": ["In HSE06 and the screened hybrid the perfect sheet's own level for trapped holes is deeper than this one or within 0.2 eV of it, so in this step the defect holds them little better, if at all. At the charge +1, r²SCAN+rVV10 has another shape or spin than HSE06, and rev-vdW-DF2 starts from that. At the charge +1 the carrier is lower when spread over the cell in HSE06 and r²SCAN+rVV10, where a higher state that holds it is counted. In HSE06 the charge +1 is never the lowest (negative U)."]}}, {"transition": "(0/-1)", "from_the_vacuum_eV": {"HSE06": -5.11, "screened hybrid": -5.23, "r²SCAN+rVV10": -5.23, "rev-vdW-DF2": -5.24, "r²SCAN+rVV10 with spin–orbit coupling": -5.23}, "above_the_valence_band_eV": {"HSE06": 2.0, "screened hybrid": 2.28, "r²SCAN+rVV10": 1.57, "rev-vdW-DF2": 1.35, "r²SCAN+rVV10 with spin–orbit coupling": 1.53}, "below_the_conduction_band_eV": {"HSE06": 0.06, "screened hybrid": 0.58, "r²SCAN+rVV10": -0.04, "rev-vdW-DF2": -0.21, "r²SCAN+rVV10 with spin–orbit coupling": -0.04}, "notes_on_the_results": {"caution": ["In HSE06 the charge -1 is never the lowest (negative U)."]}}, {"transition": "(-1/-2)", "from_the_vacuum_eV": {"HSE06": -5.38, "screened hybrid": -5.39, "r²SCAN+rVV10": -5.33, "rev-vdW-DF2": -5.39, "r²SCAN+rVV10 with spin–orbit coupling": -5.33}, "above_the_valence_band_eV": {"HSE06": 1.73, "screened hybrid": 2.12, "r²SCAN+rVV10": 1.47, "rev-vdW-DF2": 1.21, "r²SCAN+rVV10 with spin–orbit coupling": 1.43}, "below_the_conduction_band_eV": {"HSE06": 0.32, "screened hybrid": 0.74, "r²SCAN+rVV10": 0.06, "rev-vdW-DF2": -0.07, "r²SCAN+rVV10 with spin–orbit coupling": 0.06}, "notes_on_the_results": {"caution": ["In HSE06 the charge -1 is never the lowest (negative U)."]}}, {"transition": "(+2/0)", "from_the_vacuum_eV": {"HSE06": -6.83, "screened hybrid": -6.93, "r²SCAN+rVV10": -6.93, "rev-vdW-DF2": -6.92, "r²SCAN+rVV10 with spin–orbit coupling": -6.93}, "above_the_valence_band_eV": {"HSE06": 0.28, "screened hybrid": 0.57, "r²SCAN+rVV10": -0.13, "rev-vdW-DF2": -0.33, "r²SCAN+rVV10 with spin–orbit coupling": -0.17}, "below_the_conduction_band_eV": {"HSE06": 1.77, "screened hybrid": 2.29, "r²SCAN+rVV10": 1.67, "rev-vdW-DF2": 1.47, "r²SCAN+rVV10 with spin–orbit coupling": 1.67}}, {"transition": "(0/-2)", "from_the_vacuum_eV": {"HSE06": -5.25, "screened hybrid": -5.31, "r²SCAN+rVV10": -5.28, "rev-vdW-DF2": -5.31, "r²SCAN+rVV10 with spin–orbit coupling": -5.28}, "above_the_valence_band_eV": {"HSE06": 1.86, "screened hybrid": 2.2, "r²SCAN+rVV10": 1.52, "rev-vdW-DF2": 1.28, "r²SCAN+rVV10 with spin–orbit coupling": 1.48}, "below_the_conduction_band_eV": {"HSE06": 0.19, "screened hybrid": 0.66, "r²SCAN+rVV10": 0.01, "rev-vdW-DF2": -0.14, "r²SCAN+rVV10 with spin–orbit coupling": 0.01}}], "agreement_of_the_methods": "HSE06, r²SCAN+rVV10 and rev-vdW-DF2 agree on the sign of the formation energy from the elements, and span 0.83 eV, or 12% of the largest. HSE06, screened hybrid, r²SCAN+rVV10 and rev-vdW-DF2 agree on its charge at mid-gap. From the vacuum, the 3 functionals' (+2/+1) levels span 0.19 eV, or 9% of HSE06's gap. From the vacuum, the 3 functionals' (+1/0) levels span 0.04 eV, or 2% of HSE06's gap. From the vacuum, the 4 functionals' (0/-1) levels span 0.13 eV, or 6% of HSE06's gap. From the vacuum, the 4 functionals' (-1/-2) levels span 0.06 eV, or 3% of HSE06's gap. From the vacuum, the 4 functionals' (+2/0) levels span 0.10 eV, or 5% of HSE06's gap. From the vacuum, the 4 functionals' (0/-2) levels span 0.06 eV, or 3% of HSE06's gap.", "states": [{"charge": 2, "method": "HSE06", "net_spin_μB": 0, "structure": "One S lies 0.32 Å along the normal and 0.53 Å sideways from a site of Zr, with 3 S at 2.08 Å. From it, that site's other neighbours are 3 S at 3.05, 3.12 and 3.63 Å. Of the host's atoms, these have drawn together: S–S from 3.68 to 2.08 Å. Of the host's atoms, these have drawn apart: S–Zr from 2.56 to 3.56 Å. The sheet bends by 0.4 Å across the cell.", "Bader_charges_e": ["S +0.24"], "one_electron_levels_in_the_gap_eV": {"HSE06": [], "r²SCAN+rVV10 with spin–orbit coupling": []}, "charge_correction_eV": 1.76, "nearest_atoms": ["S 0.00 0.00 -0.17", "S -0.42 -1.71 -1.28", "S 1.26 -0.67 1.34", "S 1.22 1.17 -1.39", "S -0.45 2.46 1.58", "S -2.22 -0.86 1.85", "S -3.11 1.54 -1.25", "Zr 1.49 -3.05 0.06", "Zr 3.40 0.29 -0.05", "Zr 1.27 3.52 0.24", "Zr -4.06 0.24 0.74", "Zr -2.37 -2.87 0.47", "Zr -2.29 3.57 0.40", "S 3.19 -1.85 -1.44"], "next_states_found": [{"higher_by_eV": {"HSE06": 0.28}, "net_spin_μB": 0, "structure": "One S lies 0.36 Å along the normal and 0.82 Å sideways from a site of Zr, with 3 S at 2.05 and 2.08 (×2) Å and 2 Zr at 3.23 and 3.32 Å. From it, that site's other neighbours are 3 S at 2.83 (×2) and 3.32 Å. Of the host's atoms, these have drawn together: S–S from 3.57 to 2.12 Å. The sheet bends by 0.3 Å across the cell."}]}, {"charge": 1, "method": "HSE06", "net_spin_μB": 1, "structure": "One S lies 0.48 Å along the normal from a site of Zr, with 3 S at 2.09 Å. From it, that site's other neighbours are 3 S at 3.06 (×2) and 3.10 Å. The sheet bends by 0.4 Å across the cell.", "largest_moments_μB": ["S 0.65", "S 0.06", "S 0.06"], "Bader_charges_e": ["S +0.27"], "one_electron_levels_in_the_gap_eV": {"HSE06": ["0.56: down, empty, 89% on S, 11% on Zr"], "r²SCAN+rVV10 with spin–orbit coupling": ["0.21: empty"]}, "charge_correction_eV": 0.44, "nearest_atoms": ["S 0.00 0.00 -0.15", "S -1.64 0.95 -1.00", "S 1.60 0.95 -1.10", "S -0.02 -1.86 -1.10", "S 0.05 2.27 1.90", "S -1.94 -1.18 1.90", "S 2.09 -1.21 1.78", "Zr -3.68 -0.11 0.57", "Zr -1.74 3.24 0.57", "Zr -1.92 -3.17 0.50", "Zr 1.78 3.25 0.50", "Zr 1.95 -3.26 0.21", "Zr 3.80 -0.05 0.21"], "next_states_found": [{"higher_by_eV": {"HSE06": 0.06}, "net_spin_μB": 1, "structure": "One S lies 0.33 Å along the normal and 0.53 Å sideways from a site of Zr, with 3 S at 2.08 Å. From it, that site's other neighbours are 3 S at 2.95 and 3.09 (×2) Å. The sheet bends by 0.3 Å across the cell."}, {"higher_by_eV": {"HSE06": 0.13}, "net_spin_μB": 1, "structure": "One S lies 0.66 Å along the normal and 0.33 Å sideways from a site of Zr, with 2 S at 2.04 Å. From it, that site's other neighbours are 4 S at 2.96, 3.08, 3.18 and 3.41 Å. Of the host's atoms, these have drawn together: S–S from 3.68 to 2.08 Å. Of the host's atoms, these have drawn apart: S–Zr from 2.56 to 3.55 Å. The sheet bends by 0.3 Å across the cell."}]}, {"charge": 0, "method": "HSE06", "net_spin_μB": 0, "structure": "One S lies 0.48 Å along the normal from a site of Zr, with 3 S at 2.10 Å. From it, that site's other neighbours are 3 S at 3.05 Å. The sheet bends by 0.4 Å across the cell.", "Bader_charges_e": ["S +0.29"], "one_electron_levels_in_the_gap_eV": {"HSE06": [], "r²SCAN+rVV10 with spin–orbit coupling": []}, "nearest_atoms": ["S 0.00 0.00 -0.09", "S 0.00 -1.88 -1.01", "S -1.63 0.94 -1.01", "S 1.64 0.94 -1.00", "S -2.00 -1.15 1.91", "S 0.00 2.30 1.92", "S 1.99 -1.15 1.92", "Zr -1.77 3.24 0.53", "Zr 1.92 -3.15 0.53", "Zr 3.69 -0.10 0.54", "Zr 1.76 3.24 0.54", "Zr -1.93 -3.15 0.53", "Zr -3.69 -0.10 0.53"], "next_states_found": [{"higher_by_eV": {"HSE06": 0.36}, "net_spin_μB": 0, "structure": "One S lies 0.16 Å along the normal and 0.42 Å sideways from a site of Zr, with 3 S at 2.11 (×2) and 2.13 Å. From it, that site's other neighbours are 3 S at 2.87 and 2.96 (×2) Å. The sheet bends by 0.1 Å across the cell."}]}, {"charge": -1, "method": "HSE06", "net_spin_μB": 1, "structure": "One S lies 0.54 Å along the normal and 0.25 Å sideways from a site of Zr, with 2 S at 2.07 Å. From it, that site's other neighbours are 4 S at 2.75, 3.06 (×2) and 3.15 Å. The sheet bends by 0.3 Å across the cell.", "largest_moments_μB": ["S 0.39", "S 0.24", "S 0.08", "S 0.06", "S 0.06"], "Bader_charges_e": ["S +0.21"], "one_electron_levels_in_the_gap_eV": {"HSE06": ["0.67: up, filled, 89% on S, 11% on Zr", "1.92: down, empty, 74% on S, 26% on Zr"], "r²SCAN+rVV10 with spin–orbit coupling": ["0.68: filled", "1.36: empty"]}, "charge_correction_eV": 0.44, "nearest_atoms": ["S 0.00 0.00 -0.28", "S 0.05 -1.88 -1.14", "S -1.60 0.98 -1.14", "S 2.20 1.27 -1.34", "S 0.27 2.37 1.64", "S 2.19 -0.95 1.64", "S -1.88 -1.08 2.00", "Zr -1.74 -3.04 0.57", "Zr -3.51 0.02 0.57", "Zr 3.84 0.14 0.16", "Zr 2.04 3.26 0.16", "Zr -1.51 3.31 0.33", "Zr 2.11 -2.96 0.34"], "next_states_found": [{"higher_by_eV": {"HSE06": 0.25}, "net_spin_μB": 1, "structure": "One S lies 0.47 Å sideways from a site of Zr, with 2 S at 2.08 Å and 1 Zr at 3.35 Å. From it, that site's other neighbours are 4 S at 2.92 (×2) and 2.96 (×2) Å. The sheet bends by 0.2 Å across the cell."}]}, {"charge": -2, "method": "HSE06", "net_spin_μB": 0, "structure": "One S lies 0.38 Å along the normal and 0.76 Å sideways from a site of Zr, with 2 S at 2.06 and 2.11 Å and 1 Zr at 2.77 Å. From it, that site's other neighbours are 4 S at 3.11, 3.26, 3.28 and 3.35 Å. The sheet bends by 0.3 Å across the cell.", "Bader_charges_e": ["S -0.04"], "one_electron_levels_in_the_gap_eV": {"HSE06": ["0.36: filled, 88% on S, 12% on Zr"], "r²SCAN+rVV10 with spin–orbit coupling": ["0.38 (×2): filled"]}, "charge_correction_eV": 1.79, "nearest_atoms": ["S 0.00 0.00 -0.17", "S 0.40 -1.62 -1.39", "S -1.41 1.31 -1.04", "S 2.51 1.70 -1.44", "S 0.61 2.76 1.62", "S 2.55 -0.57 1.53", "Zr -1.28 -2.36 0.47", "S -1.94 -0.79 2.32", "Zr -3.22 0.45 0.73", "Zr 2.34 3.61 0.05", "Zr -1.19 3.66 0.36", "Zr 2.47 -2.57 0.23", "S -3.17 -1.48 -0.99", "Zr 4.12 0.56 -0.02"], "next_states_found": [{"higher_by_eV": {"HSE06": 0.03}, "net_spin_μB": 0, "structure": "One S lies 0.69 Å outwards and 0.79 Å sideways from a site of S, with 2 Zr at 2.46 Å. One S lies 0.40 Å along the normal and 0.75 Å sideways from a site of Zr, with 2 S at 2.08 Å and 2 Zr at 3.01 and 3.05 Å. From it, that site's other neighbours are 3 S at 3.21 (×2) and 3.29 Å. Those two sites are 2.56 Å apart. The sheet bends by 0.3 Å across the cell."}]}], "lowest_neutral_shapes_of_the_search": [{"method": "r²SCAN+rVV10, roughly, in the small cell", "above_the_lowest_eV": 0.0, "net_spin_μB": 0, "structure": "One S lies 0.56 Å along the normal from a site of Zr, with 3 S at 2.12 Å. From it, that site's other neighbours are 3 S at 3.02 Å."}, {"method": "r²SCAN+rVV10, roughly, in the small cell", "above_the_lowest_eV": 0.27, "net_spin_μB": 0, "structure": "One S lies 0.19 Å along the normal and 0.39 Å sideways from a site of Zr, with 3 S at 2.13 (×2) and 2.16 Å. From it, that site's other neighbours are 3 S at 2.87 and 2.91 (×2) Å."}, {"method": "r²SCAN+rVV10, roughly, in the small cell", "above_the_lowest_eV": 0.39, "net_spin_μB": 0, "structure": "One S lies 0.07 Å sideways from a site of Zr, with 6 S at 2.32, 2.34, 2.38, 2.44, 2.46 and 2.49 Å."}, {"method": "r²SCAN+rVV10, roughly, in the small cell", "above_the_lowest_eV": 0.81, "net_spin_μB": 0, "structure": "One S lies 2.04 Å along the normal from a site of Zr, with 3 S at 2.10 (×2) and 2.12 Å. From it, that site's other neighbours are 3 S at 4.10 (×2) and 4.16 Å."}], "run_times": ["r²SCAN+rVV10 single point in our DFT code (36 atoms): 11 s on 4 vCPUs (AMD EPYC).", "r²SCAN+rVV10 rough relaxations of the search, up to eight in turn, in our DFT code, 19 runs (36 atoms): 31 to 870 s each on 4 vCPUs (AMD EPYC, Intel Xeon).", "relaxations with a learned potential, and not DFT (36 atoms): 2 s on one shared H100.", "relaxations with the learned potential PET-MAD, and not DFT (36 atoms): 82 s on 16 vCPUs (AMD EPYC).", "r²SCAN+rVV10 single point in our DFT code, 7 runs (108 atoms): 29 to 82 s each on 16 vCPUs (AMD EPYC).", "r²SCAN+rVV10 relaxation in our DFT code, 15 runs (108 atoms): 54 to 188 s each on 16 vCPUs (AMD EPYC).", "HSE06 single point in our DFT code (108 atoms): 15 s on one H200.", "HSE06 relaxation in our DFT code, 5 runs (108 atoms): 108 to 3,711 s each on 16 vCPUs (AMD EPYC, AMD EPYC 9755).", "HSE06 relaxation in our DFT code, 13 runs (108 atoms): 14 to 25 s each on one H200.", "HSE06 search for a lower electronic state in our DFT code, 2 runs (108 atoms): 1,613 to 1,905 s each on 16 vCPUs (AMD EPYC 9755, Intel Xeon).", "r²SCAN+rVV10 search for a lower electronic state in our DFT code, 6 runs (108 atoms): 121 to 440 s each on 16 vCPUs (AMD EPYC, Intel Xeon).", "screened hybrid single point in our DFT code (108 atoms): 24 s on one H100.", "screened hybrid single point with a search for a lower electronic state in our DFT code (108 atoms): 811 s on 32 vCPUs (Intel Xeon).", "rev-vdW-DF2 single point in our DFT code (108 atoms): 21 s on 16 vCPUs (AMD EPYC).", "rev-vdW-DF2 relaxation with a search for a lower electronic state in our DFT code, 5 runs (108 atoms): 71 to 322 s each on 16 vCPUs (AMD EPYC, Intel Xeon).", "r²SCAN+rVV10 spin–orbit single point in our DFT code (108 atoms): 16 s on one H200.", "r²SCAN+rVV10 spin–orbit single point with a search for a lower electronic state in our DFT code (108 atoms): 278 s on 32 vCPUs (Intel Xeon).", "HSE06 search for a lower electronic state in our DFT code, 4 runs (108 atoms): 32 to 39 s each on one H200.", "HSE06 search for a lower electronic state in our DFT code (108 atoms): 707 s on 32 vCPUs (Intel Xeon).", "screened hybrid single point with a search for a lower electronic state in our DFT code, 4 runs (108 atoms): 33 to 85 s each on one H200.", "r²SCAN+rVV10 spin–orbit single point with a search for a lower electronic state in our DFT code, 4 runs (108 atoms): 14 to 25 s each on one H200."]}